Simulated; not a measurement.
{"material": "amorphous Al₂O₃ on InGaP₂", "family": "amorphous insulators on silicon, germanium and other cubic channels", "design": {"channel": "InGaP2", "host": "Al", "guest": null, "share": 0.5, "nitrogen": 0}, "what": "band alignment of amorphous Al₂O₃ and InGaP₂(001), as the mean of 10 stacks", "method": "A stack is periodic, with two abrupt interfaces on InGaP₂(001), and has no native oxide, interlayer or hydrogen. No fixed charge is added. Both of the channel's faces end in Ga and In. The insulator has just enough extra anions to take the electrons of the faces' cut bonds. The channel is an unstrained, ordered cell of eight atoms, and not a random alloy. The insulator was melted and quenched between the faces by the learned potential PET-MAD, with every mass set to 25 u, under restraints that keep the channel whole, its back bonds free of anions, the anions apart and the film unpolarised. Then r²SCAN relaxed it for up to about eight steps at one k-point, with the channel's inner planes held, and lined up the two sides by the potentials at their atoms. The insulator's edges are medians over 6 cells of the glass alone, which PET-MAD quenched and r²SCAN relaxed. They are from PBE0 with 1/ε∞ of exact exchange, in one snapshot of PET-MAD's zero-point and 300 K vibrations. The channel's edges are HSE06's at r²SCAN's lattice, with the valence edge raised as spin–orbit coupling raises r²SCAN's. The code is our DFT code, but for the channel's lattice and spin–orbit shift and the glass's ε∞, which are VASP's. VASP is version 6.6.1, in our patched build r9 for the channel, and our patched build r10 for the permittivity. Stacks and cells of the glass are tested by their structures, with limits of our own, and those that fail are left out of the means. A stack fails if no chain of bonds leads through its insulator, if it holds a molecule of N₂, or if it partly crystallised. A cell of the glass fails for either of the last two reasons, and also counts as partly crystallised if neighbouring cations' bond-order vectors q₆ overlap by over 0.5 on average. One with a bond between two anions is also run in r²SCAN on 2×2×2 k-points, and fails unless it has a gap of at least 0.5 eV there. Any that fail several tests are counted under only one. The method's own check against measurements was made without these tests. PET-MAD gives forces in two ways, as the gradient of its energy and by a quicker direct prediction, which needn't agree with it. The glass alone was quenched with the gradient. The stacks, and the glasses in the method's own check against measurements, were quenched with the direct forces. On average, the middles of the stacks' films are 92% as dense as the glass. The optical permittivity is from r²SCAN in VASP.", "check_against_measurements": {"summary": "This method failed its check, against internal photoemission from one group on 12 channels and photoemission from seven groups on silicon. Between channels, a change in the insulator's conduction edge over the channel's valence edge was 0.68 eV off (root mean square), where 0.5 was allowed and predicting no change gives 0.70. A change of insulator was 0.69 eV off for electrons, against 0.64, and 0.87 for holes, against 0.92. Without silica, both were about twice as far off as predicting no change. Against internal photoemission, the conduction edges of insulators other than silica lay 0.5 eV too low on silicon, on average, and 0.5 eV too high on germanium. Barriers for holes were 0.7 eV too high on average, and Al₂O₃'s and HfO₂'s on silicon 0.9 to 2.3 eV too high. Nine of the alloy channels weren't compared, SiGe among them. The channel's gap, which the barrier for electrons subtracts, is unchecked, as are the density, the permittivity and the bonds.", "properties": {}}, "caveats": ["The potential feels no long-range field, and it sets where the ions near the interface end up, and so the interface's dipole. Melting eight pairs again in r²SCAN moved their mean barriers by up to 0.7 eV, and the standard errors leave that out.", "A stack has a gap if r²SCAN gives it over 0.3 eV at its one k-point. The others are averaged in, and the mean is unsound if they are the majority.", "By our own rule, a cell is partly crystallised if its cations' strongest Bragg peak is over half a perfect crystal's. Glassy ones have 0.15 to 0.4 of it, and some lie between.", "The hybrid's gaps of these glasses can miss those of real films by about 2 eV either way. Silica's is 9.9 eV against a measured 8.9 (Afanas'ev and Stesmans, 2000)."], "percent_of_stacks_with_a_gap": 100.0, "channel_gap_ev": 1.741, "values": {"electron_barrier_ev": 2.169, "hole_barrier_ev": 3.107, "insulator_gap_ev": 7.017, "density_g_cm3": 3.015, "optical_permittivity": 2.713}, "standard_errors_of_sampling": {"electron_barrier_ev": 0.127, "hole_barrier_ev": 0.149, "insulator_gap_ev": 0.082, "density_g_cm3": 0.067, "optical_permittivity": 0.039}, "standard_deviation_between_stacks_ev": 0.399, "with_the_glass_edges_from": {"r2scan": {"electron_barrier_ev": 1.375, "hole_barrier_ev": 1.207}, "hse06": {"electron_barrier_ev": 1.586, "hole_barrier_ev": 2.063}, "dielectric_dependent_pbe0_at_rest": {"electron_barrier_ev": 2.317, "hole_barrier_ev": 3.297}}, "tests_of_the_structures": {"stacks": {"calculated": 10, "passed": 10}, "cells_of_the_glass": {"calculated": 6, "passed": 6}}, "definitions": "The barrier for holes is the channel's valence edge less the insulator's, and that for electrons is the insulator's conduction edge less the channel's. By our own rule, the glass's valence edge passes over one filled level for every 20 anions, which in oxides usually puts it 0.2 to 0.7 eV under the highest, and with nitrogen can put it further. Its conduction edge passes over up to as many empty levels that are spread over fewer than ten atoms.", "run_times": ["r²SCAN and HSE06 on the channel's crystal in our DFT code (8 atoms): 85 s on 16 vCPUs (Intel Xeon).", "melt and quench of the insulator on the channel with PET-MAD, 10 runs (255 atoms): 770 to 1,916 s each on 16 vCPUs (AMD EPYC, Intel Xeon).", "r²SCAN relaxation of the stack in our DFT code, 10 runs (255 atoms): 123 to 372 s each on 16 vCPUs (AMD EPYC).", "melt, quench and vibrations of the glass with PET-MAD, on its energy's gradient, 6 runs (125 atoms): 4,815 to 4,886 s each on 4 vCPUs (AMD EPYC).", "r²SCAN relaxation of the glass in our DFT code, 6 runs (125 atoms): 53 to 286 s each on 16 vCPUs (AMD EPYC).", "levels of the glass in our DFT code, once with HSE06 and twice with dielectric-dependent PBE0, 6 runs (125 atoms): 140 to 307 s each on 16 vCPUs (AMD EPYC, Intel Xeon)."]}